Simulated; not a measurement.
{"formula": "Ni14ZnSn", "space_group": "P4/mmm", "property": "relaxed structure and formation energy", "method": {"name": "r²SCAN", "program": "dft", "known_error": "On magnetic metals in our tests, it missed measured formation enthalpies by 0.08 eV per atom and volumes by 2% on average. Its competing phases and elements may have used any of our builds. Put on one zero, their energies agreed within 0.13 meV per atom in nine of ten, but about one magnetic run in fifty ended in another state."}, "notes": ["A learned potential took the relaxation's first steps, and DFT finished it. No distortion of lower symmetry was looked for, except any that an order of spins or orbitals brings, so the crystal may be unstable against one.", "The values with spin–orbit coupling rest on a further run, with no atom moved and the spins started along c. All the others leave it out.", "The hull is built from a list of measured and predicted phases of these elements, in the same method. Most of those were relaxed by a learned potential and then loosely by DFT, which in a few left the potential's cell as it was.", "In our tests the cohesive energies of 22 transition metals missed by 0.4 eV per atom on average, and a compound carries its elements' errors in proportion.", "The states at the Fermi level are averaged over about 0.1 eV.", "A label such as Ni1 counts that element's sites, in the structure's order.", "The formation energy is relative to ferromagnetic fcc Ni, hcp Zn and grey Sn.", "Our list of phases has no other structure of this formula, so none was compared.", "r²SCAN puts grey tin, the reference for Sn, about 0.1 eV per atom too far below white tin, the metal (against the real difference in Mehl et al., arXiv:2010.07168). So a metal's formation energy can be about 0.1 eV too high for each Sn atom, as our fit to measured intermetallics also finds, with a wide scatter. That changes its energy above the hull only where elemental Sn is a competing phase.", "r²SCAN can give a metal moments that are too large, or that the real one lacks, and can choose the wrong order."], "structure": {"cell": {"a": 5.029, "c": 7.09}, "sites": [["Ni", "1a", 0, 0, 0], ["Ni", "1c", 0.5, 0.5, 0], ["Ni", "2e", 0, 0.5, 0.5], ["Ni", "2f", 0, 0.5, 0], ["Ni", "8r", 0.246, 0.246, 0.2375], ["Zn", "1b", 0, 0, 0.5], ["Sn", "1d", 0.5, 0.5, 0.5]], "relaxed_in": "r²SCAN", "before_relaxation": {"source": "a calculated one from the Alexandria database", "space_group": "P4/mmm", "cell": {"a": 5.097, "c": 7.12}, "sites": [["Ni", "1a", 0, 0, 0], ["Ni", "1c", 0.5, 0.5, 0], ["Ni", "2e", 0, 0.5, 0.5], ["Ni", "2f", 0, 0.5, 0], ["Ni", "8r", 0.2462, 0.2462, 0.2381], ["Zn", "1b", 0, 0, 0.5], ["Sn", "1d", 0.5, 0.5, 0.5]]}}, "values": {"formation_energy_eV_per_atom": -0.029, "energy_above_hull_meV_per_atom": 36, "cohesive_energy_eV_per_atom": 4.4, "band_gap_eV": 0.0, "states_at_fermi_level_per_eV_per_atom": 1.06, "unenhanced_sommerfeld_coefficient_mJ_per_K2_per_mol_of_atoms": 2.51, "density_g_per_cm3": 9.32, "volume_Å3_per_atom": 11.2, "magnetic_order": "ferromagnetic", "kind_of_order_is_decided_in_this_method": true, "net_moment_μB_per_formula_unit": 8.47, "formation_energy_with_spin_orbit_eV_per_atom": -0.029, "band_gap_with_spin_orbit_eV": 0.0, "states_at_fermi_level_with_spin_orbit_per_eV_per_atom": 1.08, "dimensions_of_bonding": 3, "is_polar": false, "nearest_neighbours_Å": {"Ni–Ni": 2.43, "Ni–Sn": 2.51, "Ni–Zn": 2.51}, "neighbours": {"Ni1 and Ni4": "12 Ni at 2.43 to 2.51 Å [cuboctahedron]", "Ni2": "12 Ni (8 at 2.47 and 4 at 2.51 Å) [cuboctahedron]", "Ni3": "2 Zn at 2.51 Å, 2 Sn at 2.51 Å and 8 Ni at 2.57 Å [cuboctahedron]", "Ni5": "10 Ni at 2.43 to 2.57 Å, 1 Zn at 2.55 Å and 1 Sn at 2.59 Å [cuboctahedron]", "Zn": "12 Ni (4 at 2.51 and 8 at 2.55 Å) [cuboctahedron]", "Sn": "12 Ni (4 at 2.51 and 8 at 2.59 Å) [cuboctahedron]"}, "shortest_distances_of_other_pairs_Å": {"Zn–Sn": 3.56}, "lowest_mixture_of_other_formulas": [{"formula": "Ni", "share_of_atoms": 0.719}, {"formula": "Ni3Sn2", "space_group": "Pnma", "share_of_atoms": 0.156, "formation_energy_eV_per_atom": -0.215, "structure_is_from": "the Materials Project"}, {"formula": "NiZn", "space_group": "P4/mmm", "share_of_atoms": 0.125, "formation_energy_eV_per_atom": -0.254, "structure_is_from": "the Materials Project"}], "energy_above_that_mixture_meV_per_atom": 36}, "notes_on_the_results": {"notes": ["The relaxed crystal is itself among the listed phases, one from Alexandria."]}, "run_times": {"relaxation_and_ground_state": ["The learned potential PET-OMat, first guess at the structure, which DFT may not use (16 atoms): 10 s on 4 vCPUs (Intel Xeon).", "r²SCAN single point, 12 runs (16 atoms): from 21 s (245 k-points, light settings) to 49 s (245 k-points, spin-polarised, light settings) on 4 vCPUs, summing to 6.8 min.", "r²SCAN single point, 5 runs (spin-polarised): from 14 s (16 atoms, 245 k-points, light settings) to 98 s (32 atoms, 588 k-points) on 16 vCPUs (AMD EPYC), summing to 3.6 min.", "r²SCAN relaxation, 3 runs: from 16 s (16 atoms, 216 k-points, spin-polarised, 5 steps) to 67 s (32 atoms, 128 k-points, spin-polarised, 4 steps) on 16 vCPUs, summing to 99 s.", "r²SCAN single point with band energies (16 atoms, 1,176 k-points, bands at 138 k-points, spin-polarised): 54 s on 16 vCPUs (AMD EPYC).", "r²SCAN single point with density of states (16 atoms, 108 k-points, 864-point k-mesh for the density of states, spin-polarised): 26 s on 16 vCPUs (AMD EPYC).", "r²SCAN+SOC single point with density of states (16 atoms, 108 k-points, 864-point k-mesh for the density of states): 86 s on 16 vCPUs (Intel Xeon).", "Together these used 2.6 vCPU-hours."]}}